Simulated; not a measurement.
{"formula": "K3SbS4", "space_group": "Cmc2_1", "property": "relaxed structure and ground state", "method": {"name": "PBE0", "program": "dft", "in_general": "The crystal is relaxed with density functional theory in a plane-wave PAW code, using PBE0, a hybrid functional with a quarter of exact exchange, with spin. DFT starts from a learned potential's guess (PET-MAD or PET-OMat) where that lies near the starting structure, and from the starting structure too where the guess goes far. A few collinear magnetic orders are tried wherever a moment survives, and the relaxation keeps the starting symmetry unless such an order lowers it. All this is at 0 K, for perfectly ordered crystals, without zero-point energy, spin–orbit coupling, a Hubbard U or long-range dispersion forces. Here r²SCAN relaxes each crystal first and searches its magnetic orders. PBE0 then relaxes it again on a coarser k-mesh, and its energy is corrected to the usual mesh by the change that r²SCAN shows between the two. In HSE06, where we tested it, that leaves an error of about 2 meV per atom in an insulator, and up to 20 in a metal. Where both functionals give a crystal no moments and a gap of over 0.15 eV, and r²SCAN shows that the coarser mesh displaces its structure, that is corrected in the same way."}, "values": {"volume_Å3_per_atom": 30.14, "density_g_per_cm3": 2.53, "formation_energy_eV_per_atom": -1.001, "band_gap_eV": 4.16, "least_direct_gap_eV": 4.16, "magnetic_order": "none"}, "structure": {"cell": {"a": 10.82, "b": 11.474, "c": 7.768}, "sites": [["K", "4a", 0, 0.1947, 0], ["K", "8b", 0.2188, 0.4627, 0.0061], ["Sb", "4a", 0, 0.258, 0.5013], ["S", "4a", 0, 0.0756, 0.3654], ["S", "4a", 0, 0.4061, 0.2938], ["S", "8b", 0.1762, 0.2746, 0.6735]], "relaxed_in": "PBE0", "starting_structure": "a measured one from the Crystallography Open Database", "before_relaxation": {"space_group": "Cmc2_1", "cell": {"a": 10.712, "b": 11.289, "c": 7.705}, "sites": [["K", "4a", 0, 0.2007, 0], ["K", "8b", 0.2232, 0.4699, 0.0078], ["Sb", "4a", 0, 0.2547, 0.4996], ["S", "4a", 0, 0.071, 0.3553], ["S", "4a", 0, 0.4091, 0.2957], ["S", "8b", 0.1778, 0.2692, 0.6748]]}}, "measured": ["Measured at an unlisted temperature: a = 10.712 Å, b = 11.289 Å and c = 7.705 Å (Bensch and Dürichen, Zeitschrift für Kristallographie - New Crystal Structures 212, 95, 1997; COD 8103946). The relaxed volume is 3.5% larger. In the measured cell, the relaxed fractional coordinates put every atom within 0.10 Å of its measured place."], "notes_on_the_results": {"notes": ["Relaxed K₃SbS₄: space group Cmc2_1, 16 atoms in the primitive cell, 30.14 Å³ per atom, 2.53 g/cm³", "Neighbours: K1 has 7 S (5 at 3.15 to 3.33 and 2 at 3.77 Å). K2 has 6 S at 3.22 to 3.40 Å. Sb has 4 S at 2.34 Å [SbS₄ tetrahedron]. S1 has 1 Sb at 2.34 Å and 4 K (1 at 3.15, 2 at 3.26 and 1 at 3.27 Å). S2 has 1 Sb at 2.34 Å and 5 K (2 at 3.25, 2 at 3.32 and 1 at 3.33 Å). S3 has 1 Sb at 2.34 Å and 5 K at 3.22 to 3.77 Å. The shortest K–K distance is 3.88 Å and K–Sb 3.94 Å.", "Formation energy: −1.001 eV per atom, from bcc K (space group Im-3m), rhombohedral Sb (space group R-3m) and orthorhombic S₈ (space group Fddd).", "Magnetism: no moments.", "r²SCAN had relaxed the crystal to 29.45 Å³ per atom.", "Band gap (PBE0): 4.16 eV, direct, at Γ. On this structure r²SCAN's gap is 2.77 eV, and direct."]}, "run_times": {"this_calculation": ["r²SCAN single point, 4 runs (16 atoms): from 8 s (3×3×3 k-mesh) to 19 s (96 k-points) on 4 vCPUs (AMD EPYC), summing to 61 s.", "r²SCAN relaxation (16 atoms, 3×3×3 k-mesh, 5 steps): 15 s on 16 vCPUs (AMD EPYC).", "PBE0 relaxation (16 atoms, 3×3×3 k-mesh, 5 steps): 1.7 min on 16 vCPUs (AMD EPYC).", "r²SCAN single point with band energies (16 atoms, 3×3×3 k-mesh, bands at 49 k-points): 17 s on 16 vCPUs (Intel Xeon).", "r²SCAN single point with band energies (16 atoms, 3×3×3 k-mesh, bands at 4 k-points): 10 s on 4 vCPUs (AMD EPYC).", "PBE0 single point with band energies (16 atoms, 3×3×3 k-mesh, bands at 2 k-points): 28 s on 16 vCPUs (AMD EPYC).", "Together these used 48 vCPU-minutes."]}}